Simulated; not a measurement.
{"formula": "ZnTiO3", "space_group": "P-1", "property": "effective masses", "method": {"name": "r²SCAN without spin–orbit coupling or phonons, as the bare bands' conductivity masses, averaged over each edge's carriers at 300 K", "program": "The DFT code and BoltzTraP2 26.3.1"}, "notes": ["A carrier's mass is the harmonic mean over directions.", "The distance to the next band is the least at one k-point, among the states within 0.1 eV of the edge.", "Coordinates of k are in the reciprocal axes of the conventional cell.", "The remaining notes are on the crystal's structure and ground state.", "In a wide-gap oxide of Ti, V, Nb, Ta, Mo or W, the gap in r²SCAN is typically 0 to 15% below the measured edge of absorption, by our tests."], "caution": "Some of these results are doubtful; see the notes after them.", "structure": {"cell": {"a": 5.492, "b": 5.459, "c": 5.725, "alpha": 67.99, "beta": 65.25, "gamma": 70.11}, "sites": [["Zn", "2i", 0.0532, 0.4194, 0.2556], ["Ti", "2i", 0.2517, 0.9081, 0.0815], ["O", "2i", 0.0456, 0.7708, 0.9583], ["O", "2i", 0.1978, 0.6547, 0.3881], ["O", "2i", 0.3953, 0.1533, 0.1518]], "relaxed_in": "r²SCAN", "starting_structure": "a calculated one from the Alexandria database"}, "values": {"electron_mass_mₑ": 3.9, "electron_masses_by_direction_mₑ": {"at 8° from a": 2.4, "at 22° from [1−1−1]": 5.0, "at 16° from [01−1]": 6.2}, "electron_density_of_states_mass_mₑ": 5.5, "effective_density_of_conduction_states_at_300_K_per_cm3": 3.3e+20, "conduction_bottom_at": "near k = (0.17, 0.16, 0.24)", "distance_to_the_next_conduction_band_eV": 0.48, "hole_mass_mₑ": 3.9, "hole_masses_by_direction_mₑ": {"at 9° from [110]": 2.6, "at 17° from [01−1]": 4.4, "at 25° from [10−1]": 6.9}, "hole_density_of_states_mass_mₑ": 8.5, "effective_density_of_valence_states_at_300_K_per_cm3": 6.2e+20, "valence_top_at": "near k = (−0.32, 0.2, 0.02)", "distance_to_the_next_valence_band_eV": 0.01}, "ground_state": {"method": "r²SCAN", "program": "dft", "energy_above_hull_meV_per_atom": 135, "magnetic_order": "none"}, "notes_on_the_results": {"notes": ["HSE06 puts the valence top near k = (−0.05, 0.26, 0.29), so the holes' masses may differ from these.", "The remaining notes are on the crystal's structure and ground state.", "Another structure of this formula, one from the Materials Project in space group R-3, lies 126 meV per atom below the crystal."], "on_the_method": {"known_error": "We have no test on bands as narrow as its electrons' and holes', whose masses depend strongly on the functional, and whose real carriers often hop as small polarons."}}, "run_times": {"this_property": ["r²SCAN single point with band energies, 5 runs (10 atoms, 80 k-points): from 8 s (bands at 270 k-points) to 11 s (bands at 197 k-points) on 16 vCPUs (AMD EPYC), summing to 48 s.", "r²SCAN single point with band energies (10 atoms, 80 k-points, bands at 2 k-points): 8 s on 4 vCPUs (AMD EPYC).", "BoltzTraP2, band interpolation and Boltzmann transport (10 atoms, 6 bands, 703 irreducible k-points): 16 s on 4 vCPUs (AMD EPYC).", "Together these used 14 vCPU-minutes."]}}